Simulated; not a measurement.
{"material": "amorphous SiO₂/largely crystalline HfO₂ with an oxide layer of 50% Ba and 50% Te", "family": "dipole layers between amorphous silica and largely crystalline hafnia", "design": {"dopant": "Te", "codopant": "Ba", "share": 50}, "added_cations_1e14_per_cm2": {"Ba": 3.63, "Te": 3.63}, "method": "Learned potentials made this structure. NEP89 quenched the two films, and PET-MAD relaxed them, and then, with every mass set to 25 u, melted the middle of the stack at 5000 K, held it at 3200 K for 4.5 ps, cooled it to 1400 K in 9 ps and then to 100 K, and relaxed it. r²SCAN at 500 eV (PAW, Γ point, dipole correction) then relaxed it for up to 12 steps, towards 0.12 eV/Å. Atoms tagged 0 stayed where the potentials put them, and those tagged 2 moved as one body. The undoped stacks' and crystalline oxides' values were calculated beforehand in the DFT code, with the same PAW files. A threshold shift is the vacuum step of a blank, which is the same stack with a layer of HfO₂, less this stack's.", "check_against_measurements": "This method missed its check: for six elements, differences between mean shifts were 0.32 V off, where 0.25 was allowed and predicting no change gives 0.44. That supports a large change's direction, and not its size. The other quantities are unchecked. No measured shift was compared for Ba. No measured shift was compared for Te.", "limits": "There is no silicon channel, gate metal or fixed charge, and the layer was put at the interface by hand. The potentials have no explicit long-range electrostatics. PET-MAD's energies favour large dipoles more than r²SCAN's do, so it probably exaggerates differences between layers. The slab's free faces can set its gap. The melt's height is fixed by an assumed volume for each oxide, which the added thickness mostly repeats.", "note": "This is one small glass. Its step scatters from glass to glass by 0.6 to 1.2 V, depending on the layer, so only the mean of many is a prediction. A state's shares are as the DFT code divides it among the atoms, and another division would give other shares.", "zero_of_the_shifts": "The blank only adds HfO₂ to HfO₂, which should shift nothing, yet its vacuum step lies 0.26 ± 0.05 V from that of the stack with no layer, for an unknown cause. So the zero of these shifts is unsure by about that much, and those from the blank were mostly more negative than the measured ones.", "threshold_shift_of_all_cells_V": {"mean": -1.042, "standard_error": 0.08, "cells": 127, "mean_from_the_stack_with_no_layer": -0.766}, "r2SCAN": {"vacuum_step_hafnia_less_silica_eV": 0.659, "slab_gap_eV": 2.689, "highest_filled_state_shares": {"O": 0.92, "Si": 0.0, "Hf": 0.03, "Ba": 0.04, "Te": 0.01}, "lowest_empty_state_shares": {"O": 0.45, "Si": 0.02, "Hf": 0.01, "Ba": 0.04, "Te": 0.49}, "threshold_shift_V": -2.276, "largest_force_left_eV_per_angstrom": 0.768, "dopants": {"Ba": {"effective_coordination_number": 5.54, "oxygen_bond_angstrom": 2.682, "share_of_its_oxygens_on_Si": 0.48, "share_of_its_oxygens_on_Hf": 0.38}, "Te": {"effective_coordination_number": 2.93, "oxygen_bond_angstrom": 1.896, "share_of_its_oxygens_on_Si": 0.08, "share_of_its_oxygens_on_Hf": 0.67}}, "Si_O_Si_bridges": 46, "oxygens_on_one_Si": 4, "O_O_bonds": 0}, "structure_from_the_learned_potentials": {"cell_angstrom": [10.5, 10.5, 30.0], "elements": "O O O O Si O Si O O O O O Si O O Si Si Si O Si Si O O O Si O Si O O Si O O O Si O O O O O Si Si O O Si O O O O O Si Si O O O O O O Si Si O Si O O O Si Si O O Si O O Si O O Hf Hf O O O O O O O O O Hf Hf O Hf O Hf Hf Hf Hf O O Hf O Hf O O O O O O O O Hf Hf O Hf Hf Hf O O O Hf O O O O O O Hf O Hf O O O O O O Hf Hf O O O Hf O O O O Hf Hf O O Ba O Ba Te O Te O O O O O O Te Ba O O Ba Te", "tags": "10110000110111101011100100001110110111110001000101110100000011100101001011211212112221121211122221221211121222221122222121121111121221211112221211111111111111111111", "positions_angstrom": [[4.137, 8.71, 9.697], [8.443, 6.073, 7.878], [6.017, 4.849, 12.231], [5.298, 9.691, 11.921], [9.724, 2.888, 8.359], [2.887, 0.908, 8.064], [4.263, 3.494, 7.032], [10.034, 6.24, 5.868], [0.937, 9.354, 10.089], [1.386, 0.325, 12.19], [4.219, 4.968, 6.365], [9.976, 6.623, 10.212], [3.46, 1.803, 9.301], [4.587, 6.235, 10.598], [1.012, 5.252, 11.948], [7.697, 0.242, 5.889], [1.526, 1.925, 11.827], [8.454, 5.959, 6.245], [8.656, 0.685, 11.987], [1.972, 4.595, 13.139], [4.76, 5.859, 12.17], [3.634, 6.554, 8.226], [2.22, 6.694, 6.062], [0.032, 2.492, 11.651], [1.938, 1.7, 6.977], [7.77, 4.581, 5.655], [6.352, 8.117, 6.149], [4.83, 7.526, 6.004], [7.776, 5.327, 10.291], [5.079, 9.88, 10.328], [8.043, 3.231, 11.818], [3.028, 2.708, 6.276], [8.906, 8.863, 9.162], [9.04, 5.604, 9.314], [8.655, 2.882, 7.172], [9.074, 1.98, 9.587], [5.088, 7.299, 12.88], [3.468, 5.203, 12.846], [2.366, 2.07, 10.452], [9.044, 2.114, 11.21], [7.491, 9.409, 8.532], [9.236, 10.458, 5.446], [0.541, 7.594, 7.963], [1.472, 9.285, 11.67], [6.641, 9.567, 5.417], [3.904, 3.24, 8.624], [10.012, 4.357, 8.994], [6.635, 9.735, 9.849], [6.643, 8.289, 7.732], [3.612, 7.148, 9.707], [7.612, 4.817, 11.877], [4.467, 9.325, 14.468], [7.672, 0.173, 7.523], [0.516, 7.988, 12.143], [0.144, 10.117, 7.73], [0.609, 8.67, 5.562], [5.844, 3.1, 6.861], [0.024, 8.908, 8.811], [0.727, 7.261, 6.362], [7.322, 1.73, 5.337], [0.803, 6.632, 11.18], [2.136, 2.949, 12.923], [2.112, 6.97, 10.292], [1.306, 0.767, 5.805], [0.179, 10.134, 6.1], [4.385, 8.813, 13.0], [0.671, 2.4, 7.778], [8.387, 5.824, 12.826], [3.73, 6.478, 6.629], [7.495, 7.1, 5.603], [4.628, 0.88, 9.952], [7.357, 3.101, 6.243], [10.32, 7.169, 19.064], [4.968, 1.746, 21.005], [7.396, 7.07, 24.235], [1.314, 3.653, 20.576], [2.536, 7.25, 19.132], [8.544, 1.82, 24.663], [4.061, 2.168, 17.008], [8.87, 3.571, 22.85], [7.894, 0.104, 19.0], [10.212, 8.884, 20.995], [3.293, 5.316, 24.66], [0.896, 3.567, 22.657], [0.857, 8.819, 24.616], [1.195, 0.089, 20.573], [9.035, 1.873, 19.3], [8.545, 8.818, 24.663], [6.576, 3.621, 20.573], [6.144, 3.572, 22.65], [3.725, 8.873, 19.377], [3.773, 1.732, 19.326], [1.128, 7.12, 20.573], [7.396, 3.57, 24.236], [3.299, 8.823, 24.659], [6.103, 8.821, 24.604], [4.735, 8.822, 23.13], [7.606, 5.355, 20.698], [9.987, 8.82, 23.141], [3.298, 1.82, 24.659], [2.869, 3.59, 19.035], [3.615, 3.57, 22.842], [7.51, 8.792, 20.742], [5.047, 7.194, 19.061], [2.276, 8.907, 20.894], [3.62, 7.071, 22.85], [5.589, 2.824, 18.926], [4.735, 1.822, 23.129], [7.399, 0.069, 24.236], [0.854, 1.822, 24.618], [9.987, 1.821, 23.142], [2.149, 3.569, 24.24], [6.442, 0.084, 20.524], [10.464, 10.385, 18.901], [8.868, 7.073, 22.845], [6.098, 5.321, 24.607], [2.149, 7.07, 24.24], [6.146, 7.069, 22.648], [0.898, 7.073, 22.656], [5.102, 4.985, 17.459], [3.618, 0.073, 22.843], [2.334, 5.399, 20.708], [5.137, 10.484, 18.942], [2.153, 0.07, 24.241], [9.132, 9.13, 16.999], [6.442, 7.029, 20.476], [7.78, 9.47, 14.085], [10.226, 1.69, 20.962], [7.565, 1.837, 20.814], [0.851, 5.324, 24.608], [3.745, 8.574, 17.19], [8.541, 5.323, 24.659], [4.732, 5.32, 23.132], [3.678, 5.576, 19.09], [6.103, 1.823, 24.603], [4.998, 8.879, 21.018], [10.314, 5.325, 20.95], [9.142, 5.374, 19.062], [7.985, 3.574, 18.97], [8.871, 0.07, 22.85], [0.897, 0.069, 22.66], [6.146, 0.069, 22.65], [8.968, 8.755, 19.301], [9.983, 5.323, 23.135], [1.248, 8.03, 15.928], [2.929, 8.794, 12.198], [7.917, 8.185, 11.856], [9.552, 1.551, 17.148], [1.181, 3.614, 16.731], [0.003, 10.421, 16.88], [2.588, 0.11, 18.981], [8.427, 0.701, 13.988], [9.555, 5.196, 17.15], [2.288, 1.834, 20.794], [10.136, 0.378, 14.604], [0.035, 3.484, 19.072], [5.047, 5.188, 20.78], [2.636, 5.767, 17.165], [5.607, 3.254, 17.078], [6.0, 9.502, 16.578], [1.36, 4.981, 14.534], [7.811, 7.099, 18.849], [9.691, 6.695, 15.288], [2.939, 7.278, 16.034]]}, "structure_after_r2SCAN": {"cell_angstrom": [10.5, 10.5, 30.0], "elements": "O O O O Si O Si O O O O O Si O O Si Si Si O Si Si O O O Si O Si O O Si O O O Si O O O O O Si Si O O Si O O O O O Si Si O O O O O O Si Si O Si O O O Si Si O O Si O O Si O O Hf Hf O O O O O O O O O Hf Hf O Hf O Hf Hf Hf Hf O O Hf O Hf O O O O O O O O Hf Hf O Hf Hf Hf O O O Hf O O O O O O Hf O Hf O O O O O O Hf Hf O O O Hf O O O O Hf Hf O O Ba O Ba Te O Te O O O O O O Te Ba O O Ba Te", "tags": "10110000110111101011100100001110110111110001000101110100000011100101001011211212112221121211122221221211121222221122222121121111121221211112221211111111111111111111", "positions_angstrom": [[4.15, 8.73, 9.636], [8.443, 6.073, 7.878], [6.047, 4.896, 12.237], [5.256, 9.686, 11.907], [9.724, 2.888, 8.359], [2.887, 0.908, 8.064], [4.263, 3.494, 7.032], [10.034, 6.24, 5.868], [0.91, 9.36, 10.083], [1.456, 0.315, 12.143], [4.219, 4.968, 6.365], [9.987, 6.623, 10.182], [3.478, 1.798, 9.292], [4.6, 6.284, 10.604], [1.053, 5.219, 11.876], [7.697, 0.242, 5.889], [1.549, 1.905, 11.78], [8.454, 5.959, 6.245], [8.671, 0.753, 12.072], [2.011, 4.541, 13.056], [4.784, 5.892, 12.171], [3.634, 6.554, 8.226], [2.22, 6.694, 6.062], [0.067, 2.49, 11.646], [1.938, 1.7, 6.977], [7.77, 4.581, 5.655], [6.352, 8.117, 6.149], [4.83, 7.526, 6.004], [7.756, 5.331, 10.246], [5.087, 9.878, 10.318], [8.112, 3.318, 11.824], [3.028, 2.708, 6.276], [8.907, 8.86, 9.138], [9.039, 5.606, 9.315], [8.655, 2.882, 7.172], [9.081, 2.005, 9.605], [5.079, 7.323, 12.908], [3.493, 5.191, 12.807], [2.368, 2.076, 10.403], [9.049, 2.122, 11.253], [7.491, 9.409, 8.532], [9.236, 10.458, 5.446], [0.541, 7.594, 7.963], [1.446, 9.266, 11.659], [6.641, 9.567, 5.417], [3.904, 3.24, 8.624], [10.012, 4.357, 8.994], [6.649, 9.733, 9.856], [6.643, 8.289, 7.732], [3.615, 7.171, 9.702], [7.636, 4.886, 11.848], [4.119, 9.365, 14.384], [7.672, 0.173, 7.523], [0.514, 7.954, 12.114], [0.144, 10.117, 7.73], [0.609, 8.67, 5.562], [5.844, 3.1, 6.861], [0.024, 8.908, 8.811], [0.727, 7.261, 6.362], [7.322, 1.73, 5.337], [0.812, 6.616, 11.145], [2.222, 2.903, 12.857], [2.102, 6.963, 10.231], [1.306, 0.767, 5.805], [0.179, 10.134, 6.1], [4.3, 8.807, 12.948], [0.671, 2.4, 7.778], [8.41, 5.932, 12.755], [3.73, 6.478, 6.629], [7.495, 7.1, 5.603], [4.652, 0.882, 9.921], [7.357, 3.101, 6.243], [10.398, 6.455, 18.778], [5.062, 1.047, 20.743], [7.475, 6.355, 23.958], [1.368, 2.931, 20.283], [2.619, 6.547, 18.859], [8.623, 1.105, 24.386], [4.407, 1.405, 16.687], [8.949, 2.856, 22.573], [7.948, -0.593, 18.714], [10.298, 8.214, 20.66], [3.373, 4.601, 24.383], [0.976, 2.852, 22.38], [0.936, 8.104, 24.338], [1.271, -0.606, 20.297], [9.095, 1.151, 19.032], [8.624, 8.103, 24.386], [6.664, 2.933, 20.338], [6.224, 2.857, 22.373], [3.811, 8.166, 19.128], [3.848, 1.046, 19.09], [1.211, 6.415, 20.29], [7.476, 2.855, 23.959], [3.379, 8.108, 24.382], [6.183, 8.106, 24.327], [4.815, 8.107, 22.852], [7.698, 4.647, 20.43], [10.067, 8.105, 22.864], [3.378, 1.105, 24.382], [2.92, 2.876, 18.693], [3.695, 2.855, 22.565], [7.606, 8.084, 20.448], [5.121, 6.468, 18.814], [2.356, 8.209, 20.618], [3.699, 6.356, 22.573], [5.631, 2.212, 18.71], [4.814, 1.107, 22.852], [7.478, -0.646, 23.959], [0.934, 1.106, 24.34], [10.066, 1.106, 22.865], [2.228, 2.854, 23.963], [6.532, -0.621, 20.277], [10.504, 9.867, 18.572], [8.948, 6.358, 22.568], [6.178, 4.606, 24.33], [2.228, 6.355, 23.963], [6.225, 6.354, 22.371], [0.977, 6.358, 22.379], [5.195, 4.288, 17.156], [3.698, -0.642, 22.566], [2.403, 4.673, 20.402], [5.189, 9.833, 18.747], [2.233, -0.646, 23.964], [9.291, 8.431, 16.74], [6.52, 6.329, 20.214], [7.482, 9.941, 14.223], [10.302, 0.99, 20.684], [7.667, 1.143, 20.529], [0.931, 4.609, 24.331], [3.893, 7.929, 16.969], [8.621, 4.608, 24.382], [4.812, 4.604, 22.854], [3.767, 4.878, 18.816], [6.182, 1.108, 24.326], [5.104, 8.16, 20.742], [10.391, 4.58, 20.637], [9.2, 4.67, 18.816], [8.03, 2.865, 18.646], [8.951, -0.645, 22.573], [0.977, -0.646, 22.383], [6.226, -0.646, 22.373], [9.037, 8.049, 18.998], [10.062, 4.608, 22.858], [1.294, 7.514, 15.96], [2.912, 8.713, 12.051], [8.015, 8.453, 12.104], [9.46, 0.768, 16.574], [1.289, 3.067, 16.475], [0.146, 9.716, 16.588], [2.659, -0.58, 18.709], [8.78, 0.747, 14.213], [9.631, 4.453, 16.899], [2.376, 1.139, 20.537], [10.211, -0.458, 14.214], [0.112, 2.684, 18.748], [5.13, 4.475, 20.509], [2.792, 5.154, 16.858], [5.849, 2.606, 16.882], [5.812, 9.49, 16.279], [1.345, 4.816, 14.451], [7.902, 6.374, 18.573], [9.691, 6.169, 15.268], [2.97, 6.739, 15.832]]}, "run_times": ["melt and quench of 2 cells with the learned potential PET-MAD, 64 runs (164 atoms): 2,436 to 5,922 s each on 4 vCPUs (AMD EPYC, Intel Xeon).", "r²SCAN relaxation, 127 runs (164 atoms): 134 to 1,048 s each on 16 vCPUs (AMD EPYC, Intel Xeon).", "HSE06 single point, 4 runs (164 atoms): 400 to 877 s each on 16 vCPUs (AMD EPYC, Intel Xeon)."]}